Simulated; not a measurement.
{"material": "Sr(111) on TiB(101) (FeB structure)", "family": "metal films on borides", "design": {"metal": "Sr(111)", "substrate": "TiB(101)"}, "interface": "Sr(111) on TiB(101) (FeB structure)", "metal_structure": "fcc", "model": "A clean film on a clean face, at 0 K. It is strained to a common cell with at least six of its atoms to a layer, and never to a smaller one or a multiple of that, even where the two lattices match, so it usually meets the face at many different sites. The work of adhesion is the work to part them, or twice the metal's surface energy if that is less. The contact angle follows from it by the Young–Dupré equation.", "method": "r²SCAN+rVV10 with PAW at 450 eV, in the DFT code. The learned potential PET-MAD searched for the face's reconstruction and the film's placing, and DFT relaxed the lowest that it found, with the ceramic's lower half held and the film's outer layers rigid. There is no dipole correction. Each material's crystal and surface energy, and an insulator's band edges, were calculated once beforehand, and aren't among this design's timed runs.", "check_against_measurements": {"summary": "The work of adhesion was compared with published wetting, mostly read at second hand (Samsonov 1973, Passerone 2006 and 2007, and others). Nearly all is of liquid drops, whose works were divided by 0.78, the median ratio of the liquids' measured tensions to the calculated surface energies. On 18 pairs, changes were 1.21 J/m² off, against 1.36 for predicting none. All 18 were calculated to wet fully, though 13 were measured at over 90°, perhaps on oxidised faces. Each value is then twice the metal's surface energy, whatever the substrate. With one disputed pair, Cu on TiB₂, the method is no better than predicting no change. The height is unchecked. Those pairs are all on TiB₂, ZrB₂ and HfB₂, so the other borides are unchecked, as are films of Sb, Bi and compounds.", "properties": {"work of adhesion": {"bar": "missed, with an error in a change of 1.21 J/m² where at most 0.45 was allowed, and 55% of signs right where 80% were needed", "least_change_taken_as_resolved": "1.3 J/m²"}}}, "work_of_adhesion_J_per_m2": 0.86, "work_to_part_J_per_m2": 1.9, "work_to_part_before_sides_relax_J_per_m2": 2.13, "work_to_part_by_PET_MAD_J_per_m2": 1.82, "given_back_as_sides_relax_J_per_m2": {"film": 0.12, "ceramic": 0.11}, "contact_angle_degrees": 0, "metal_surface_energy_J_per_m2": 0.43, "ceramic_surface_energy_mean_of_both_faces_J_per_m2": 3.3, "first_layer_above_highest_ceramic_atom_angstrom": 2.11, "first_layer_to_nearest_ceramic_atom": {"Sr–Ti": {"least_angstrom": 2.97, "mean_angstrom": 3.14, "film_atoms": 6, "film_atoms_near_the_least": 6, "near_means_within_angstrom": 0.35}, "Sr–B": {"least_angstrom": 2.69, "mean_angstrom": 2.8, "film_atoms": 6, "film_atoms_near_the_least": 6, "near_means_within_angstrom": 0.35}}, "in_the_top_angstrom_of_a_cell_of_the_bare_face": "1 Ti and 3 B", "area_angstrom2": 92.6, "film_principal_strains": [0.0234, -0.0537], "angle_as_laid_between_film_shortest_in_plane_bond_and_face_shortest_repeat_degrees": 0.0, "k_mesh": [4, 2, 1], "crystals": ["TiB is indexed in Pnma, with a = 6.091 Å, b = 3.044 Å, c = 4.550 Å, as DFT relaxed it. It started from the Crystallography Open Database's entry 9008946, which PET-MAD relaxed first."], "structure_relaxed_by_PET_MAD": {"cell_angstrom": [[-7.603, 0.0, 0.0], [0.0, -12.177, 0.0], [0.0, 0.0, 33.714]], "elements": ["Ti", "Ti", "Ti", "Ti", "Ti", "Ti", "Ti", "Ti", "Ti", "Ti", "Ti", "Ti", "B", "B", "B", "B", "B", "B", "B", "B", "B", "B", "B", "B", "B", "B", "B", "B", "Ti", "Ti", "Ti", "Ti", "Ti", "Ti", "Ti", "Ti", "Ti", "Ti", "Ti", "Ti", "Ti", "Ti", "Ti", "Ti", "B", "B", "B", "B", "B", "B", "B", "B", "B", "B", "B", "B", "B", "B", "B", "B", "Ti", "Ti", "Ti", "Ti", "Ti", "Ti", "Ti", "Ti", "Ti", "Ti", "Ti", "Ti", "Ti", "Ti", "Ti", "Ti", "B", "B", "B", "B", "B", "B", "B", "B", "B", "B", "B", "B", "B", "B", "B", "B", "Ti", "Ti", "Ti", "Ti", "Sr", "Sr", "Sr", "Sr", "Sr", "Sr", "Sr", "Sr", "Sr", "Sr", "Sr", "Sr", "Sr", "Sr", "Sr", "Sr", "Sr", "Sr", "Sr", "Sr", "Sr", "Sr", "Sr", "Sr"], "positions_angstrom": [[-2.769, -6.85, 5.5], [-2.769, -3.806, 5.5], [-2.769, -0.762, 5.5], [-2.769, -9.894, 5.5], [-0.435, -8.373, 5.898], [-0.435, -5.328, 5.898], [-0.435, -2.284, 5.898], [-0.435, -11.417, 5.898], [-4.921, -8.373, 6.732], [-4.921, -5.328, 6.732], [-4.921, -2.284, 6.732], [-4.921, -11.417, 6.732], [-6.701, -6.85, 7.024], [-6.701, -3.806, 7.024], [-6.701, -0.762, 7.024], [-6.701, -9.895, 7.024], [-2.59, -8.373, 7.208], [-2.59, -5.328, 7.208], [-2.59, -2.284, 7.208], [-2.59, -11.417, 7.208], [-3.426, -6.85, 7.711], [-3.426, -3.806, 7.711], [-3.426, -0.762, 7.711], [-3.426, -9.895, 7.711], [-6.94, -8.373, 7.935], [-6.94, -5.328, 7.935], [-6.94, -2.284, 7.935], [-6.94, -11.417, 7.935], [-1.108, -6.85, 8.189], [-1.108, -3.806, 8.189], [-1.108, -0.762, 8.189], [-1.108, -9.895, 8.189], [-5.55, -6.85, 9.075], [-5.55, -3.806, 9.075], [-5.55, -0.761, 9.075], [-5.55, -9.894, 9.075], [-3.172, -8.372, 9.488], [-3.172, -5.328, 9.488], [-3.172, -2.284, 9.488], [-3.172, -11.416, 9.488], [-0.033, -8.372, 10.375], [-0.033, -5.327, 10.375], [-0.033, -2.283, 10.375], [-0.033, -11.416, 10.375], [-1.809, -6.849, 10.656], [-1.809, -3.808, 10.644], [-1.809, -0.761, 10.632], [-1.809, -9.89, 10.645], [-5.299, -8.368, 10.85], [-5.299, -5.332, 10.849], [-5.296, -2.287, 10.825], [-5.297, -11.412, 10.825], [-6.133, -6.85, 11.354], [-6.132, -3.813, 11.335], [-6.13, -0.761, 11.32], [-6.132, -9.886, 11.336], [-2.058, -8.369, 11.594], [-2.057, -5.33, 11.594], [-2.061, -2.286, 11.589], [-2.061, -11.413, 11.59], [-3.816, -6.851, 11.883], [-3.818, -3.812, 11.856], [-3.82, -0.762, 11.83], [-3.818, -9.89, 11.857], [-0.716, -6.85, 12.764], [-0.707, -3.813, 12.731], [-0.699, -0.761, 12.689], [-0.708, -9.886, 12.733], [-5.934, -8.373, 13.109], [-5.934, -5.33, 13.107], [-5.956, -2.287, 13.038], [-5.956, -11.415, 13.038], [-2.776, -8.377, 14.178], [-2.775, -5.323, 14.178], [-2.766, -2.279, 14.093], [-2.766, -11.421, 14.093], [-4.519, -6.849, 14.427], [-4.512, -3.799, 14.342], [-4.507, -0.761, 14.264], [-4.514, -9.9, 14.344], [-0.509, -8.385, 14.646], [-0.508, -5.314, 14.645], [-0.508, -2.27, 14.65], [-0.509, -11.43, 14.653], [-1.24, -6.85, 15.037], [-1.249, -3.785, 14.941], [-1.248, -0.762, 14.849], [-1.251, -9.916, 14.947], [-4.871, -8.4, 15.155], [-4.871, -5.299, 15.151], [-4.884, -2.266, 14.984], [-4.885, -11.435, 14.985], [-6.582, -6.848, 15.369], [-6.546, -3.766, 15.344], [-6.494, -0.762, 15.316], [-6.549, -9.934, 15.345], [-11.848, -10.74, 17.44], [-8.462, -8.747, 17.551], [-11.853, -15.11, 17.449], [-8.46, -12.913, 17.548], [-11.896, -19.012, 17.461], [-8.46, -17.093, 17.557], [-6.813, -10.909, 21.142], [-10.614, -8.871, 21.248], [-6.816, -14.971, 21.146], [-10.624, -12.935, 21.218], [-6.807, -19.027, 21.173], [-10.621, -17.001, 21.249], [-9.121, -10.918, 24.712], [-5.319, -8.888, 24.712], [-9.121, -14.977, 24.712], [-5.319, -12.948, 24.712], [-9.121, -19.036, 24.712], [-5.319, -17.006, 24.712], [-11.655, -10.918, 28.214], [-7.854, -8.888, 28.214], [-11.655, -14.977, 28.214], [-7.854, -12.948, 28.214], [-11.655, -19.036, 28.214], [-7.854, -17.006, 28.214]]}, "structure_relaxed_by_DFT": {"cell_angstrom": [[-7.603, 0.0, 0.0], [0.0, -12.177, 0.0], [0.0, 0.0, 33.714]], "elements": ["Ti", "Ti", "Ti", "Ti", "Ti", "Ti", "Ti", "Ti", "Ti", "Ti", "Ti", "Ti", "B", "B", "B", "B", "B", "B", "B", "B", "B", "B", "B", "B", "B", "B", "B", "B", "Ti", "Ti", "Ti", "Ti", "Ti", "Ti", "Ti", "Ti", "Ti", "Ti", "Ti", "Ti", "Ti", "Ti", "Ti", "Ti", "B", "B", "B", "B", "B", "B", "B", "B", "B", "B", "B", "B", "B", "B", "B", "B", "Ti", "Ti", "Ti", "Ti", "Ti", "Ti", "Ti", "Ti", "Ti", "Ti", "Ti", "Ti", "Ti", "Ti", "Ti", "Ti", "B", "B", "B", "B", "B", "B", "B", "B", "B", "B", "B", "B", "B", "B", "B", "B", "Ti", "Ti", "Ti", "Ti", "Sr", "Sr", "Sr", "Sr", "Sr", "Sr", "Sr", "Sr", "Sr", "Sr", "Sr", "Sr", "Sr", "Sr", "Sr", "Sr", "Sr", "Sr", "Sr", "Sr", "Sr", "Sr", "Sr", "Sr"], "positions_angstrom": [[-2.769, -6.85, 5.5], [-2.769, -3.806, 5.5], [-2.769, -0.762, 5.5], [-2.769, -9.894, 5.5], [-0.435, -8.373, 5.898], [-0.435, -5.328, 5.898], [-0.435, -2.284, 5.898], [-0.435, -11.417, 5.898], [-4.921, -8.373, 6.732], [-4.921, -5.328, 6.732], [-4.921, -2.284, 6.732], [-4.921, -11.417, 6.732], [-6.701, -6.85, 7.024], [-6.701, -3.806, 7.024], [-6.701, -0.762, 7.024], [-6.701, -9.895, 7.024], [-2.59, -8.373, 7.208], [-2.59, -5.328, 7.208], [-2.59, -2.284, 7.208], [-2.59, -11.417, 7.208], [-3.426, -6.85, 7.711], [-3.426, -3.806, 7.711], [-3.426, -0.762, 7.711], [-3.426, -9.895, 7.711], [-6.94, -8.373, 7.935], [-6.94, -5.328, 7.935], [-6.94, -2.284, 7.935], [-6.94, -11.417, 7.935], [-1.108, -6.85, 8.189], [-1.108, -3.806, 8.189], [-1.108, -0.762, 8.189], [-1.108, -9.895, 8.189], [-5.55, -6.85, 9.075], [-5.55, -3.806, 9.075], [-5.55, -0.761, 9.075], [-5.55, -9.894, 9.075], [-3.172, -8.372, 9.488], [-3.172, -5.328, 9.488], [-3.172, -2.284, 9.488], [-3.172, -11.416, 9.488], [-0.033, -8.372, 10.375], [-0.033, -5.327, 10.375], [-0.033, -2.283, 10.375], [-0.033, -11.416, 10.375], [-1.814, -6.849, 10.672], [-1.813, -3.807, 10.66], [-1.812, -0.76, 10.646], [-1.813, -9.891, 10.661], [-5.301, -8.367, 10.837], [-5.301, -5.33, 10.837], [-5.299, -2.286, 10.817], [-5.299, -11.411, 10.817], [-6.134, -6.848, 11.347], [-6.132, -3.812, 11.33], [-6.132, -0.76, 11.311], [-6.132, -9.885, 11.33], [-2.052, -8.368, 11.613], [-2.053, -5.328, 11.613], [-2.054, -2.283, 11.602], [-2.054, -11.414, 11.602], [-3.814, -6.848, 11.897], [-3.814, -3.809, 11.876], [-3.815, -0.759, 11.852], [-3.814, -9.887, 11.877], [-0.697, -6.847, 12.762], [-0.687, -3.806, 12.724], [-0.674, -0.759, 12.684], [-0.687, -9.888, 12.726], [-5.927, -8.367, 13.1], [-5.928, -5.327, 13.1], [-5.952, -2.278, 13.037], [-5.952, -11.416, 13.038], [-2.779, -8.38, 14.157], [-2.779, -5.311, 14.156], [-2.769, -2.266, 14.108], [-2.769, -11.426, 14.109], [-4.533, -6.846, 14.396], [-4.535, -3.796, 14.319], [-4.544, -0.757, 14.224], [-4.535, -9.895, 14.321], [-0.47, -8.377, 14.619], [-0.469, -5.314, 14.617], [-0.464, -2.268, 14.589], [-0.464, -11.423, 14.59], [-1.225, -6.845, 15.026], [-1.235, -3.784, 14.932], [-1.228, -0.757, 14.84], [-1.236, -9.907, 14.936], [-4.873, -8.392, 15.14], [-4.874, -5.299, 15.138], [-4.9, -2.265, 14.987], [-4.9, -11.426, 14.989], [-6.563, -6.845, 15.405], [-6.53, -3.758, 15.368], [-6.471, -0.758, 15.374], [-6.531, -9.933, 15.368], [-11.782, -10.676, 17.475], [-8.421, -8.736, 17.559], [-11.78, -15.175, 17.476], [-8.481, -12.912, 17.561], [-11.816, -19.017, 17.464], [-8.42, -17.113, 17.558], [-6.767, -10.904, 21.046], [-10.551, -8.868, 21.187], [-6.769, -14.969, 21.046], [-10.582, -12.938, 21.144], [-6.738, -19.025, 21.086], [-10.553, -17.008, 21.187], [-9.131, -10.916, 24.634], [-5.33, -8.887, 24.634], [-9.131, -14.975, 24.634], [-5.33, -12.946, 24.634], [-9.131, -19.034, 24.634], [-5.33, -17.005, 24.634], [-11.666, -10.916, 28.136], [-7.864, -8.887, 28.136], [-11.666, -14.975, 28.136], [-7.864, -12.946, 28.136], [-11.666, -19.034, 28.136], [-7.864, -17.005, 28.136]]}, "work_of_adhesion_is_capped": "The calculated work to part is larger than the metal's own work of cohesion, so the work of adhesion is the latter. The work to part is the interface's, and a margin of under about 0.1 J/m² doesn't settle which would break first.", "run_times": ["search of a film's placings with PET-MAD (120 atoms): 162 s on 16 vCPUs (AMD EPYC).", "r²SCAN+rVV10 relaxation of a slab, 5 runs (24 to 120 atoms): 37 to 402 s each on 16 vCPUs (AMD EPYC, Intel Xeon)."]}